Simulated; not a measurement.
{"formula": "Na5CuO2(CO3)", "space_group": "Pmm2", "property": "relaxed structure and formation energy", "method": {"name": "r²SCAN", "program": "dft", "known_error": "On oxides and halides in our tests, it missed measured formation enthalpies by 0.07 eV per atom and volumes by 1% on average. Its competing phases and elements may have used any of our builds. Put on one zero, their energies agreed within 0.13 meV per atom in nine of ten, but about one magnetic run in fifty ended in another state."}, "notes": ["A learned potential took the relaxation's first steps, and DFT finished it. No distortion of lower symmetry was looked for, except any that an order of spins or orbitals brings, so the crystal may be unstable against one.", "The hull is built from a list of measured and predicted phases of these elements, in the same method. Most of those were relaxed by a learned potential and then loosely by DFT, which in a few left the potential's cell as it was.", "In our tests the cohesive energies of 22 transition metals missed by 0.4 eV per atom on average, and a compound carries its elements' errors in proportion.", "A label such as Na1 counts that element's sites, in the structure's order.", "The formation energy is relative to bcc Na, fcc Cu, graphite and O₂ molecules.", "Our list of phases has no other structure of this formula, so none was compared.", "The relaxed crystal is itself among the listed phases, one from the Materials Project.", "r²SCAN binds monovalent Cu in oxides too weakly against divalent Cu and the metal, by about 0.1 eV for each Cu atom in our test against measurement. So it makes Cu₂O unstable against CuO and Cu, though the real one is stable.", "r²SCAN puts Cu's and Ag's filled d levels too high, so such a compound's gap is typically 0.8 to 1.5 eV too narrow, and can close."], "values": {"formation_energy_eV_per_atom": -1.532, "energy_above_hull_meV_per_atom": 27, "cohesive_energy_eV_per_atom": 4.12, "band_gap_eV": 1.87, "gap_is_direct": true, "least_direct_gap_eV": 1.87, "density_g_per_cm3": 2.53, "volume_Å3_per_atom": 14.77, "magnetic_order": "none", "dimensions_of_bonding": 3, "is_polar": true, "nearest_neighbours_Å": {"C–O": 1.29, "Cu–O": 1.79, "Na–O": 2.22}, "neighbours": {"Na1": "8 O (2 at 2.39, 2 at 2.42 and 4 at 3.14 Å) and 4 Na at 3.07 Å", "Na2": "4 O (1 at 2.38, 1 at 2.41 and 2 at 2.51 Å) [NaO₄, with angles of 85, 97, 123 and 174°]", "Na3": "5 O (4 at 2.22 to 2.33 and 1 at 2.87 Å)", "Cu": "2 O at 1.79 Å (180° apart)", "C": "3 O at 1.29 Å", "O1": "1 C at 1.29 Å and 4 Na (2 at 2.27 and 2 at 2.39 Å)", "O2": "1 Cu at 1.79 Å and 5 Na at 2.22 to 2.42 Å", "O3": "1 C at 1.29 Å and 6 Na (3 at 2.33 to 2.51 and 3 at 2.87 to 3.14 Å)"}, "shortest_distances_of_other_pairs_Å": {"Na–C": 2.96, "Na–Cu": 3.02}, "lowest_mixture_of_other_formulas": [{"formula": "Na3CuO2", "space_group": "P4_2/mnm", "share_of_atoms": 0.5, "formation_energy_eV_per_atom": -1.242, "structure_is_from": "the Materials Project"}, {"formula": "Na2CO3", "space_group": "P2_1/c", "share_of_atoms": 0.5, "formation_energy_eV_per_atom": -1.877, "structure_is_by_analogy": true}], "energy_above_that_mixture_meV_per_atom": 27}, "structure": {"cell": {"a": 4.409, "b": 8.398, "c": 4.785}, "sites": [["Na", "1a", 0, 0, 0], ["Na", "2g", 0, 0.2736, 0.4591], ["Na", "2h", 0.5, 0.2542, 0.9656], ["Cu", "1b", 0, 0.5, 0.9571], ["C", "1c", 0.5, 0, 0.5368], ["O", "1c", 0.5, 0, 0.8057], ["O", "2g", 0, 0.2873, 0.9562], ["O", "2h", 0.5, 0.1342, 0.4048]], "relaxed_in": "r²SCAN", "before_relaxation": {"source": "a calculated one from the Materials Project", "space_group": "Pmm2", "cell": {"a": 4.53, "b": 8.408, "c": 4.891}, "sites": [["Na", "1a", 0, 0, 0], ["Na", "2g", 0, 0.2667, 0.485], ["Na", "2h", 0.5, 0.2581, 0.993], ["Cu", "1b", 0, 0.5, 0.9862], ["C", "1c", 0.5, 0, 0.5619], ["O", "1c", 0.5, 0, 0.8294], ["O", "2g", 0, 0.2845, 0.9839], ["O", "2h", 0.5, 0.1357, 0.433]]}}, "notes_on_the_results": {"notes": ["Through its 8 O, Na1 shares faces with 8 Na, edges with 2 C, and corners with 10 Na and 2 C. Through its 4 O, Na2 shares a face with 1 Na, edges with 4 Na, and corners with 7 Na (Na–O–Na 92 to 174°) and 2 C. Through its 5 O, Na3 shares faces with 2 Na, edges with 4 Na and 1 C, and corners with 7 Na (Na–O–Na 134 to 165°) and 1 C. Through its 3 O, C shares edges with 4 Na, and corners with 8 Na. That count leaves out Cu.", "No moments survive from a start with parallel spins.", "The band gap is direct, at Γ. The valence bands are as high at the zone-boundary point k = (0, 0.5, 0.5), to within 0.01 eV. Here k is in the reciprocal axes of the conventional cell."]}, "run_times": {"relaxation_and_ground_state": ["r²SCAN single point, 2 runs (12 atoms): 18 s (216 k-points) and 26 s (48 k-points, spin-polarised) on 4 vCPUs (Intel Xeon).", "r²SCAN relaxation (12 atoms, 48 k-points, 5 steps): 31 s on 4 vCPUs (Intel Xeon).", "r²SCAN single point with band energies, 2 runs (12 atoms, 48 k-points): 11 s (bands at 16 k-points) and 33 s (bands at 84 k-points) on 4 vCPUs (Intel Xeon).", "Together these used 7.9 vCPU-minutes."]}}